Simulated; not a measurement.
{"formula": "Mg3Pt4In4", "space_group": "Immm", "property": "orbital make-up of the electronic states", "method": {"name": "r²SCAN, with Löwdin's projections of the states", "program": "our DFT code", "known_error": "In our tests on 61 crystals, our DFT code and VASP agreed within 0.05 eV on a centre and 1 point on a share nine times in ten, but another choice of orbitals often changes a share by 10 to 60% of itself, and typically moves a centre by 0.1 eV, or by 0.3 for an early metal's d and 0.7 for a metal's p."}, "notes": ["Our DFT code projects the states on free atoms' orbitals, made orthogonal by Löwdin's method, and our own script averages over energy, so counts and shares are approximate.", "A shell's centre is the mean energy of the middle 80% of its filled states, over all its element's atoms, and its marks are the means around their 10% and 90% points. Its count includes its share of the bonds, so a formally empty shell has one too.", "Energies are from the Fermi level, and states are counted down to −12 eV, or −17 for In 5s and In 5p. A shell may have gaps between its marks, so its centre is a mean and needn't be a level. Weight in a distant band can pull a mark far out, and the centre too.", "Densities of states are of both spins, and are converged to about 5%, except beside narrow peaks and in dips. Those at the Fermi level are averaged over about 0.1 eV, so beside a steep edge they take in its tail.", "The rest of the states lies in shells that aren't named, such as most elements' outer s, or in no orbital, as between the atoms. Most metals' empty p shells aren't projected on, so their neighbours' counts and shares take in part of that weight.", "These states are calculated without spin–orbit coupling, which would split In 5p and Pt 5d."], "structure": {"cell": {"a": 3.136, "b": 8.116, "c": 16.307}, "sites": [["Mg", "2a", 0, 0, 0], ["Mg", "4j", 0.5, 0, 0.4079], ["Pt", "4h", 0, 0.2183, 0.5], ["Pt", "4i", 0, 0, 0.2614], ["In", "8l", 0, 0.3041, 0.3393]], "relaxed_in": "r²SCAN", "starting_structure": "a calculated one from the Alexandria database"}, "values": {"filled_shells": {"Pt 5d": {"electrons_per_atom": 9.2, "centre_eV": -3.36, "lower_mark_eV": -4.8, "upper_mark_eV": -2.0}, "In 5s": {"electrons_per_atom": 1.2, "centre_eV": -5.85, "lower_mark_eV": -9.0, "upper_mark_eV": -1.3}, "In 5p": {"electrons_per_atom": 2.2, "centre_eV": -3.82, "lower_mark_eV": -7.6, "upper_mark_eV": -0.6}}, "states_at_the_fermi_level_per_eV_per_atom": 0.36, "mean_states_per_eV_per_atom_in_ranges_from_the_fermi_level": {"−1.5 to 0 eV": 0.36, "−0.3 to 0 eV": 0.42, "0 to 0.3 eV": 0.35, "0 to 1.5 eV": 0.32}, "shares_at_the_fermi_level_percent": {"In 5p": 39, "Pt 5d": 27, "In 5s": 10, "the rest": 23}, "states_at_the_fermi_level_per_eV_per_atom_of_its_element": {"Pt 5d": 0.27, "In 5s": 0.1, "In 5p": 0.39}}, "ground_state": {"method": "r²SCAN", "program": "our DFT code", "energy_above_hull_meV_per_atom": 96, "magnetic_order": "none"}, "notes_on_the_results": {"notes": ["Within 1.5 eV of the Fermi level the density of states, per eV and atom and averaged over about 0.1 eV, is highest (0.45) at −0.30 eV. Within 1.5 eV of the Fermi level it is lowest (0.29) at +0.35 eV."]}, "run_times": {"this_property": ["Our DFT code, r²SCAN single point with density of states (11 atoms, 12×12×12 k-mesh, 21×21×21 k-mesh for the density of states): 5.0 min on 16 vCPUs (Intel Xeon)."]}}